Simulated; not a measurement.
{"formula": "MoGe", "space_group": "P2_13", "property": "optical response and colour of a metal", "method": {"name": "r²SCAN", "program": "dft", "known_error": "In our tests on 21 metals, its reflectance near 633 nm missed the measured one by 4 percentage points in the median, but by 19 to 28 in copper, TiN and AuAl₂, and in an earlier test by 38 in VN."}, "notes": ["The spectrum is that of independent particles, without local fields or spin–orbit coupling. The free electrons' damping isn't calculated, but taken as 0.1 eV. The transitions between bands are smeared by 0.1 eV, and their lifetimes, which would smooth peaks and dips, are left out.", "A reflectance is a flat surface's at normal incidence, and the colour is that of its mirror reflection in daylight. They and ε are means over polarisations. The film is free-standing and has that mean ε, and the sunlight is AM1.5G. The sphere is far smaller than the wavelength, and a value for a range is a mean over photon energy. The dip is the lowest clear local minimum from 390 to 750 nm, and its place is only rough.", "The lowest plasmon is taken as the first energy at which ε₁ rises through zero with an ε₂ under 2, or under 5 if that zero is sharp. The strongest peak of energy loss can lie far higher. Over 8 eV ε₁ often grazes zero, so the plasmon can be many eV wide, and another zero could have counted. Its energy hasn't been tested against measurement."], "structure": {"cell": {"a": 4.971}, "sites": [["Mo", "4a", 0.1138, 0.1138, 0.1138], ["Ge", "4a", 0.4028, 0.4028, 0.4028]], "relaxed_in": "r²SCAN", "starting_structure": "a calculated one from the Alexandria database"}, "values": {"unscreened_plasma_energy_of_free_electrons_eV": 3.75, "lowest_plasmon_eV": 21.53, "interband_onset_eV": null, "reflectance_percent": {"450 nm": 50, "550 nm": 49, "633 nm": 43, "650 nm": 41}, "permittivity_at_633_nm": {"ε1": 13, "ε2": 14}, "dip_in_reflectance": {"wavelength_nm": 690, "reflectance_percent": 40}, "interband_ε2": {"0.5 eV": 91, "0.75 eV": 43, "1 eV": 30, "1.25 eV": 16, "1.5 eV": 13, "2 eV": 14, "3 eV": 21, "5 eV": 13}, "colour_CIELAB": {"L*": 75, "a*": -4, "b*": -2, "C*": 5}, "sunlight_absorbed_by_an_opaque_piece_percent": 47, "daylight_through_a_10_nm_film_percent": 22, "absorption_of_a_small_sphere_in_water_um2_per_um3": {"400 to 700 nm": 9.0, "700 to 1350 nm": 7.3}, "mean_interband_ε2_from_800_to_2500_nm": 34}, "ground_state": {"method": "r²SCAN", "program": "dft", "energy_above_hull_meV_per_atom": 73, "magnetic_order": "none"}, "notes_on_the_results": {"notes": ["The mean ε₁ first rises through zero at 1.39 eV, but with an ε₂ of 14 that is too damped to count as a plasmon. The lowest zero that is sharp, or has little loss, is the plasmon at 21.53 eV.", "Up to 8 eV, the mean ε₂ of the transitions between bands has local peaks of 23 at 3.1 eV and 16 at 6.1 eV. It is already over 1 at 0.3 eV, the lowest energy that is looked at, so no onset is given. A clear window, in which it stays under 1 just above the plasmon, is looked for only where the plasmon lies under 5 eV.", "Between 0.5 and 5 eV, a small sphere of it in water absorbs with its most prominent peak at 3.65 eV, where its cross-section for each volume is 28 μm² per μm³ and ε is 0.81 + 13i. By 5 eV that cross-section has risen further, to 35. The sphere's plasmon needs ε₁ near −3.5 and a small ε₂."]}, "run_times": {"this_property": ["r²SCAN single point with independent-particle optics (8 atoms, 432 k-points, 58 empty bands): 4.1 min on 4 vCPUs (AMD EPYC)."]}}